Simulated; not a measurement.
{"formula": "BiCO3", "space_group": "R-3m", "property": "lattice thermal conductivity", "of": {"temperature_K": 300}, "method": {"name": "the phonons' Boltzmann equation with three-phonon, four-phonon and isotope scattering, and wave-like tunnelling between branches, on forces from r²SCAN+rVV10", "program": "The DFT code, phono3py 4.13 and FourPhonon 1.3, with our own scripts for the force constants", "known_error": "In our tests near 300 K, some in PBEsol, crystals that were too anharmonic for this method or had imaginary modes came out at 0.3 to 4 times the measured value."}, "notes": ["The crystal is taken as perfectly ordered, and any mixing of its elements on one kind of site, as in a solid solution, would usually lower the conductivity, and greatly if their masses differ widely.", "Wavevectors q are in the reciprocal axes of the conventional cell.", "The vibrations are calculated without spin–orbit coupling, which can shift them with such heavy atoms.", "The remaining notes are on the crystal's structure and ground state.", "Without spin–orbit coupling, a wide gap in r²SCAN+rVV10 of an oxide of Bi is typically within about 10% of the measured edge of absorption.", "With spin–orbit coupling a gap in r²SCAN+rVV10 is usually too narrow, so it needn't be nearer the real one than the gap without."], "caution": "Some of these results are doubtful; see the notes after them.", "structure": {"cell": {"a": 5.049, "c": 18.066}, "sites": [["Bi", "6c", 0, 0, 0.0857], ["C", "6c", 0, 0, 0.4153], ["O", "18h", 0.1467, 0.8533, 0.4157]], "relaxed_in": "r²SCAN+rVV10", "starting_structure": "a calculated one from the Alexandria database"}, "values": {"conductivity_W_per_m_K": null}, "ground_state": {"method": "r²SCAN+rVV10", "program": "dft", "energy_above_hull_meV_per_atom": 63, "magnetic_order": "none"}, "notes_on_the_results": {"notes": ["The conductivity isn't settled, since the calculation gives its phonons a mean width of 9.0% of their frequencies, which is too wide for the method, whose limit is 8%. That width may be the method's error, since the crystal has stiff bonds, with phonons up to 1519 cm⁻¹, and where such bonds swing, as in a molecular ion, this method can overstate four-phonon scattering. Without four-phonon scattering, whose calculated rates are unsure once they are so high, the mean width would be 5.2%. The fitted force constants give no imaginary phonon.", "The solution itself came to 1.91 W/(m K), as a mean over directions. That and the figures below may be far off, and count as no values. In our tests, crystals that were too anharmonic mostly came out at 0.4 to 0.9 times their measured conductivities, but CuI at 4 times. The force constants were fitted to the forces in 96 randomly displaced supercells, with Born charges found by perturbation theory with r²SCAN.", "By direction, the solution came to 2.33 W/(m K) in the plane of a and b, and 1.06 along c. Across weak bonds the value is the least sure: in three layered crystals, other random supercells moved it by 11 to 24%, and the ratio of the best direction to the worst by up to 37%.", "The heat capacity is 2.06 MJ/(m³ K). In displacements as large as classical thermal motion's, the cubic forces are 12% of the harmonic ones. The strongest bonds set that figure, which says little of a loosely held atom. Over all the modes, most of which carry little heat, the phonons' widths are on average 9.0% of their frequencies, and would be 5.2% without four-phonon scattering. Four-phonon collisions make 27% of the scattering of those that carry the heat.", "Half of the heat is carried by phonons below 50 cm⁻¹, and nine tenths below 237, in a spectrum that reaches 1519 and whose widest gap runs from 282 to 696. Half is carried by free paths of over 6.2 nm, in modes that hold 3.0% of the heat capacity. Half is carried by phonons that are faster than 2.1 km/s, and half by those that live longer than 4.1 ps. These medians follow whichever modes still carry the heat, so more scattering can raise them. Those figures are of the mean over directions. In the worst one, half of the heat is carried by modes that hold 0.30% of the heat capacity, and the carriers' velocities have a median component that way of 1.3 km/s, and their lifetimes a median of 11 ps. In the best, those are 1.8%, 1.8 km/s and 2.8 ps.", "By frequency, in steps of 100 cm⁻¹ from zero, the shares of the heat are 70, 15, 8, 0, 0, 0, 0 and 7%. By branch, counted from the lowest at each wavevector, the first 6 carry 24, 14, 14, 8, 11 and 1%, and the other 24 together 27%.", "These are the 8 modes with the largest shares of the heat on this mesh of 1,089 wavevectors, each with its number of equivalent wavevectors, its frequency, speed and lifetime, and their joint share: branch 1 at q = (1/11, 0, 0), ×6, 9 cm⁻¹, 1.3 km/s, 110 ps, 3.8%; branch 3 at q = (1/11, 0, 0), ×6, 38 cm⁻¹, 5.2 km/s, 4.6 ps, 2.6%; branch 3 at q = (1/11, 0, 1/3), ×6, 37 cm⁻¹, 4.9 km/s, 5.7 ps, 2.4%; branch 3 at q = (0, 1/11, 1/3), ×6, 39 cm⁻¹, 4.9 km/s, 5.0 ps, 2.1%; branch 2 at q = (1/11, 0, 0), ×6, 18 cm⁻¹, 2.3 km/s, 19 ps, 2.0%; branch 1 at q = (0, 1/11, 1/3), ×6, 18 cm⁻¹, 2.1 km/s, 23 ps, 1.8%; branch 1 at q = (1/11, 1/11, 1/3), ×12, 22 cm⁻¹, 1.9 km/s, 15 ps, 1.5%; branch 1 at q = (1/11, 0, 1/3), ×6, 18 cm⁻¹, 2.2 km/s, 16 ps, 1.3%. The modes nearest Γ also stand for the longer waves that the mesh misses, so their shares, and those of the lowest frequencies, depend on the mesh. The four-phonon rates are sampled at random, so the lifetime and share of a mode that is scattered mostly that way can be far off.", "It would be 54% higher without four-phonon scattering, 1% higher with one isotope of each element, and 4% lower by relaxation times, which treat every collision as resisting the flow. The rise without four-phonon scattering is more than those collisions' share suggests, partly since it rests on modes with little other scattering, which are sampled coarsely. Tunnelling between modes gives 17% of it, or 0.33 W/(m K), which is left out of the shares of the heat above. Our own correction for the longest sound waves, which phono3py's mesh samples poorly, gives 8% of the conductivity. In grains of 100 nm, whose walls scatter every phonon, it is 1.67 W/(m K), or 87% as much. That includes 0.32 W/(m K) of tunnelling, which was calculated again with the walls' scattering added to the modes' widths. Of the heat in those grains, tunnelling aside, half is carried below 59 cm⁻¹ and nine tenths below 245, and the lowest three branches carry 46%. With tunnelling, the conductivity within such a grain is 2.08 W/(m K) along a, 2.08 along b and 0.85 along c. Tunnelling isn't calculated again for the mean values without four-phonon scattering and with one isotope of each element, but is held at 0.33 W/(m K).", "By the fitted force constants, the lowest optical mode at Γ is 43 cm⁻¹, moving the atoms mostly perpendicular to c, with 76% of its kinetic energy on Bi and 20% on O; and the lowest mode of the waves that double the cell, at q = (0, 0, 3/2), is 31 cm⁻¹, moving the atoms mostly perpendicular to c, with 73% of its kinetic energy on Bi and 21% on O. Under 40 cm⁻¹ the fit can be off by tens of cm⁻¹, and can hide a weak instability. A mode can be low because its atoms are heavy, so these shares needn't show which atom is held most loosely.", "At 300 K its phonons are strongly damped. Heat then also shifts their frequencies, which is left out, and can change the value by a third or more. The widths and the four-phonon share may be too high, and the conductivity too low, since the crystal has stiff bonds, with phonons up to 1519 cm⁻¹, and where such bonds swing, as in a molecular ion, this method can overstate four-phonon scattering.", "A separate calculation of its harmonic spectrum, by frozen waves, found no imaginary mode at its own wavevectors.", "The remaining notes are on the crystal's structure and ground state.", "The crystal's relaxation began in space group C2/m with 10 atoms in the primitive cell, and ended within 0.03 Å of the higher symmetry of space group R-3m."]}, "run_times": {"this_property": ["Drawing of randomly displaced supercells: 1 s on 4 vCPUs (AMD EPYC).", "r²SCAN+rVV10 single point, 68 runs: from 8 s (30 atoms, 6 k-points) to 17 s (40 atoms, 2×2×2 k-mesh) on 4 vCPUs (AMD EPYC), summing to 15 min.", "r²SCAN+rVV10 single point, 32 runs (50 atoms): from 6 s (6 k-points) to 12 s (2×2×2 k-mesh) on 16 vCPUs (AMD EPYC), summing to 4.3 min.", "r²SCAN DFPT permittivity and Born charges with their ground state (10 atoms, 108 k-points, further k-points of its own for the field's response): 30 s on 16 vCPUs (AMD EPYC).", "phono3py and FourPhonon, phonon Boltzmann transport with three-phonon scattering and randomly sampled four-phonon processes, after a fit of force constants to given forces (10 atoms, 1,089 three-phonon q-points): 4.5 min on 16 vCPUs (AMD EPYC).", "Together these used 3.5 vCPU-hours."]}}